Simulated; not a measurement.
{"conductor": "Rh (fcc)", "grain_boundary": "asymmetric 45.0° boundary (4 -4 1)/(-1 -14 10) (Σ99)", "series": ["Asymmetric high-angle grain boundaries in Rh (fcc)", "The asymmetric 45.0° boundary (4 -4 1)/(-1 -14 10) (Σ99) in cubic conductors"], "method_of_the_energies": "Plane-wave PAW DFT in our DFT code, at 0 K, without vibrations or spin–orbit coupling. The periodic cell has 269 atoms, and two boundaries about 15 Å apart, which an inversion makes alike. r²SCAN relaxed its atoms (to 0.015 eV/Å, on a coarser mesh, and without the program's test for saddles) and its third vector. The energies are single points on a mesh of 16 k-points in the whole zone, in a single layer along the normal, with a Gaussian smearing of 0.15 eV extrapolated to none, and with the search for lower electronic states on. Those in PBEsol and RPBE are on r²SCAN's structures, scaled evenly to each method's own bulk volume. The plane waves fade out smoothly around 450 eV in r²SCAN, 450 eV in PBEsol and 450 eV in RPBE. The boundary's energy is the excess over the perfect crystal, on the same k-points in the plane, so that much of their error cancels.", "method_of_the_resistance": "Landauer transmission at zero bias between two semi-infinite perfect crystals, from plane-wave PAW DFT in our DFT code, in r²SCAN, PBEsol and LAK (the meta-GGA of Lebeda, Aschebrock and Kümmel), all on one structure. The junction's potential comes from a slab of 407 atoms, with about 15 Å or more of each crystal, k-points that span 38 Å or more, a Gaussian smearing of 0.1 eV and no search for lower electronic states. Each crystal's potential comes from a bulk run of its own. The plane waves fade out smoothly around 450 eV in r²SCAN, 360 eV in PBEsol and 570 eV in LAK. The conductance per area, G, is averaged over the electrons' energies at 300 K, with the atoms at rest, and is summed over 38 inequivalent k-points in r²SCAN, on a fixed mesh of 12×6. With G₁ and G₂ the perfect crystals' ballistic conductances, the specific resistance is 1/G − (1/G₁ + 1/G₂)/2, a formula that takes the arriving electrons' directions to be randomised. 1 fΩ m² is 10⁻¹⁵ Ω m². The junction is one boundary of the periodic cell, cut midway to the next on each side, and not relaxed again. The program's second, refined self-consistent run was left out.", "structure_found_by": "Learned potentials only proposed the structures. 2 independent searches, and one more from their best, made 1,671 trials on the learned NEP89 and PET-MAD-XS, many with annealing, that varied the grains' slide and the boundary's number of atoms. The learned PET-MAD ranked the best. r²SCAN relaxed 5 candidates, and this is the lowest that ended soundly, as the relaxation's mesh ranked them. No larger repeat was tried, and the search kept the boundary to a layer about 10 Å thick.", "tests": "These tests began from our usual meshes, which have a single layer of k-points along the normal. We tested one randomly drawn high-angle boundary in each of nine conductors, in r²SCAN. Grains about 1.7 times as thick changed the energy by at most 3%. Outside MoSi2, they changed the resistance by 4% in Cu and by under 2% in the rest. In six, 18 Å of each crystal in place of 11, and a finer sum over k-points, each changed the resistance by under 1%. MoSi2's changed by 7% with a longer slab and by 2% with a finer sum. Searches twice as long, from other seeds, changed the energy by at most 1.9% for eight boundaries in elemental metals and eight in compounds, but two of their resistances by 5 and 9%. For one boundary each in CoAl, RhAl, IrAl, NiSi and NiSi2, 22 Å of each crystal in place of 15 changed the resistance by at most 0.4%, though a crystal's potential had strayed by up to 0.5 eV. On 15 ordered grain boundaries in 11 conductors, 25 Å of each crystal in the slab changed the resistance by at most 0.5%. As a second code, SIESTA with TBtrans repeated 21 of our smaller general boundaries and faults in PBEsol, on the same structures and by the same formula. Of those, 9 had guests, and all were drawn at random. Our DFT code's whole resistance differed from SIESTA's by a median 0.9%, and by at most 19%.", "lab_check": "This method missed its lab check. As a share of what measured polycrystals show for each boundary crossed, which is itself uncertain by up to twofold, the median resistance of three to five clean general boundaries was about 110% in Al, 30% in Cu and 30% in Ni. Against less certain measurements it was about 110% in Ag, 50% in Au and 90% in Mo. In Zn the search gave too few boundaries to compare. Earlier studies by this method missed too, as real boundaries in bulk metals resisted more than the calculated ones. These energies haven't been compared with measurements.", "geometry": {"chosen": "At random, from the boundaries with unlike planes on the two sides that fit a small periodic cell, are turned by over 15° and lie over 10° from a symmetric one, leaving out those near Σ3 to Σ11. It stands for a general boundary, but isn't a draw from a real film's.", "lower grain": {"plane": "(4 -4 1)", "along_x": "[1 1 0]"}, "upper grain": {"plane": "(-1 -14 10)", "along_x": "[4 -1 -1]"}, "disorientation_deg": 45.0, "that_smallest_equivalent_rotation's_axis_from_the_boundary's_normal_deg": 90, "sigma": 99, "largest_strain_of_either_grain_in_the_plane_percent": 0.0, "r²SCAN_lattice_constants_A": [3.801, 3.801, 3.801]}, "energy_J_m2": {"r²SCAN": 1.66, "PBEsol": 1.84, "RPBE": 1.5}, "resistance": {"r²SCAN": {"specific_resistance_fOhm_m2": 0.472, "conductance_per_fOhm_m2": 1.107, "perfect_crystal's_ballistic_conductance_per_fOhm_m2": {"lower grain": 2.3, "upper grain": 2.34}, "percent_of_channels_reflected": {"lower grain": 51.8, "upper grain": 52.6}, "percent_that_must_reflect_for_want_of_a_channel_at_the_same_wavevector_of_this_cell": {"lower grain": 5.0, "upper grain": 7.0}, "change_in_the_resistance_on_every_other_k_point_percent": 0.3}, "PBEsol": {"specific_resistance_fOhm_m2": 0.478, "conductance_per_fOhm_m2": 1.095, "perfect_crystal's_ballistic_conductance_per_fOhm_m2": {"lower grain": 2.28, "upper grain": 2.32}, "percent_of_channels_reflected": {"lower grain": 52.0, "upper grain": 52.8}, "percent_that_must_reflect_for_want_of_a_channel_at_the_same_wavevector_of_this_cell": {"lower grain": 5.0, "upper grain": 6.0}, "change_in_the_resistance_on_every_other_k_point_percent": 0.1}, "LAK": {"specific_resistance_fOhm_m2": 0.461, "conductance_per_fOhm_m2": 1.127, "perfect_crystal's_ballistic_conductance_per_fOhm_m2": {"lower grain": 2.33, "upper grain": 2.36}, "percent_of_channels_reflected": {"lower grain": 51.7, "upper grain": 52.2}, "percent_that_must_reflect_for_want_of_a_channel_at_the_same_wavevector_of_this_cell": {"lower grain": 6.0, "upper grain": 7.0}, "change_in_the_resistance_on_every_other_k_point_percent": 0.2}}, "its_range_across_methods_as_percent_of_their_mean": 3.7, "resistivity_that_one_such_boundary_across_a_line_every_10_nm_would_add_uOhm_cm": {"r²SCAN": 4.72, "PBEsol": 4.78, "LAK": 4.61}, "resistance_over_that_of_a_wall_that_scatters_every_electron_at_random": {"r²SCAN": 1.1, "PBEsol": 1.1, "LAK": 1.1}, "copper_by_the_same_methods": {"of": "the same boundary", "specific_resistance_fOhm_m2": {"r²SCAN": 0.194, "PBEsol": 0.194, "LAK": 0.2}, "this_one's_over_that": {"r²SCAN": 2.4, "PBEsol": 2.5, "LAK": 2.3}}, "another_form_of_this_boundary": {"about": "In r²SCAN, the highest form on which one of the searches ended, as the relaxation's mesh ranked them.", "energy_J_m2": 1.66, "specific_resistance_fOhm_m2": 0.467}, "the_boundary": {"about": "In r²SCAN, against the perfect crystal with as many atoms. An atom is disturbed if its dozen or so nearest neighbours lie, as a root mean square, over 0.27 Å from their places on either side.", "repeat's_area_A2": 124.5, "excess_volume_A3_per_A2": 0.31, "disturbed_atoms_per_nm2": 39.4, "thickness_of_their_layer_A": 6.9, "change_in_pairs_within_3.24_A_per_nm2": {"Rh–Rh": -24.1}, "shortest_distances_A": {"Rh–Rh": {"here": 2.42, "in_the_bulk": 2.69}}, "roomiest_hole's_distance_to_its_atoms_A": {"here": 2.16, "in_the_bulk": 1.9}}, "structure": {"repeat_in_the_plane_A": [[8.0623, 0.0, 0.0], [2.6874, 15.4382, 0.0]], "lower_crystal": {"fills_the_heights_below_A": -0.165, "vectors_A": [[2.6874, 0.0, 0.0], [0.0, 15.4382, 0.0], [-1.3437, -5.8478, 0.3308]], "atoms_A": [["Rh", 1.344, 7.719, 0.0]]}, "atoms_between_A": [["Rh", 4.032, 7.705, -0.011], ["Rh", 1.344, 7.719, 0.0], ["Rh", 6.718, 7.733, 0.011], ["Rh", 8.057, 1.859, 0.306], ["Rh", 5.374, 1.866, 0.354], ["Rh", 2.679, 1.868, 0.354], ["Rh", 9.412, 11.468, 0.624], ["Rh", 6.724, 11.486, 0.645], ["Rh", 4.028, 11.473, 0.661], ["Rh", 5.385, 5.604, 0.983], ["Rh", 2.697, 5.611, 0.992], ["Rh", 8.06, 5.609, 1.0], ["Rh", 9.399, 15.205, 1.303], ["Rh", 6.707, 15.212, 1.325], ["Rh", 4.038, 15.224, 1.356], ["Rh", 2.695, 9.348, 1.621], ["Rh", 5.372, 9.355, 1.638], ["Rh", 8.069, 9.371, 1.646], ["Rh", 6.729, 3.505, 1.955], ["Rh", 4.031, 3.508, 2.008], ["Rh", 1.328, 3.51, 2.044], ["Rh", 5.371, 13.133, 2.27], ["Rh", 8.063, 13.102, 2.289], ["Rh", 2.691, 13.148, 2.331], ["Rh", 4.066, 7.215, 2.621], ["Rh", 6.735, 7.272, 2.624], ["Rh", 1.359, 7.231, 2.648], ["Rh", 8.04, 1.388, 2.957], ["Rh", 5.344, 1.392, 2.979], ["Rh", 2.664, 1.41, 3.028], ["Rh", 4.039, 11.001, 3.247], ["Rh", 9.43, 10.983, 3.272], ["Rh", 6.697, 11.021, 3.29], ["Rh", 2.676, 5.099, 3.641], ["Rh", 5.425, 5.112, 3.665], ["Rh", 8.048, 5.149, 3.738], ["Rh", 9.384, 14.773, 3.976], ["Rh", 6.707, 14.753, 3.977], ["Rh", 3.925, 14.86, 4.156], ["Rh", 8.092, 8.883, 4.249], ["Rh", 2.746, 8.876, 4.267], ["Rh", 5.416, 8.983, 4.343], ["Rh", 6.691, 2.942, 4.483], ["Rh", 1.317, 2.984, 4.724], ["Rh", 4.043, 3.027, 4.748], ["Rh", 5.224, 12.754, 4.809], ["Rh", 8.082, 12.565, 4.852], ["Rh", 2.641, 12.674, 5.008], ["Rh", 4.079, 6.706, 5.182], ["Rh", 6.662, 6.947, 5.204], ["Rh", 1.475, 6.814, 5.273], ["Rh", 2.729, 0.943, 5.663], ["Rh", 5.389, 0.968, 5.739], ["Rh", 3.962, 10.591, 5.819], ["Rh", 9.403, 10.43, 5.855], ["Rh", 2.761, 4.671, 6.208], ["Rh", 6.81, 4.686, 6.25], ["Rh", 6.431, 11.517, 6.501], ["Rh", 9.197, 14.094, 6.527], ["Rh", 6.681, 14.213, 6.561], ["Rh", 7.705, 2.097, 6.64], ["Rh", 7.118, 9.133, 6.644], ["Rh", 3.445, 15.169, 6.834], ["Rh", 3.491, 8.31, 6.951], ["Rh", 8.107, 6.762, 7.288], ["Rh", 4.132, 12.662, 7.418], ["Rh", 4.677, 5.606, 7.44], ["Rh", 5.368, 3.005, 7.651], ["Rh", 0.854, 4.247, 7.653], ["Rh", 8.615, 11.697, 7.791], ["Rh", 1.896, 1.815, 7.965], ["Rh", 4.996, 10.094, 8.067], ["Rh", 9.405, 8.951, 8.133], ["Rh", 6.257, 0.576, 8.244], ["Rh", 5.862, 7.66, 8.392], ["Rh", 2.314, 6.42, 8.505], ["Rh", 5.404, 14.805, 8.545], ["Rh", 10.015, 13.527, 8.796], ["Rh", 6.759, 5.149, 8.861], ["Rh", 3.203, 3.93, 8.919], ["Rh", 6.334, 12.317, 8.941], ["Rh", 2.758, 11.044, 9.12], ["Rh", 7.64, 2.649, 9.236], ["Rh", 7.248, 9.823, 9.34], ["Rh", 4.094, 1.44, 9.442], ["Rh", 3.58, 8.51, 9.584], ["Rh", 0.498, 0.223, 9.663], ["Rh", 8.112, 7.295, 9.816], ["Rh", 7.665, 14.403, 9.904], ["Rh", 4.527, 6.044, 10.042], ["Rh", 4.114, 13.157, 10.144], ["Rh", 0.948, 4.783, 10.248], ["Rh", 8.573, 11.921, 10.38], ["Rh", 5.411, 3.534, 10.435], ["Rh", 4.977, 10.652, 10.606], ["Rh", 1.865, 2.323, 10.636], ["Rh", 9.448, 9.406, 10.788], ["Rh", 6.312, 1.049, 10.896], ["Rh", 5.875, 8.162, 11.012], ["Rh", 5.421, 15.26, 11.131], ["Rh", 2.283, 6.889, 11.231], ["Rh", 9.925, 14.033, 11.358], ["Rh", 6.775, 5.658, 11.472], ["Rh", 6.322, 12.756, 11.579], ["Rh", 3.188, 4.404, 11.664], ["Rh", 2.746, 11.516, 11.783], ["Rh", 7.664, 3.155, 11.887], ["Rh", 7.228, 10.267, 12.001], ["Rh", 4.074, 1.913, 12.105], ["Rh", 3.638, 9.013, 12.22], ["Rh", 0.507, 0.681, 12.331], ["Rh", 8.114, 7.762, 12.455], ["Rh", 7.662, 14.857, 12.559], ["Rh", 4.536, 6.511, 12.665], ["Rh", 4.095, 13.618, 12.787], ["Rh", 0.947, 5.261, 12.886], ["Rh", 8.572, 12.37, 13.009], ["Rh", 5.428, 4.015, 13.092], ["Rh", 4.984, 11.114, 13.227], ["Rh", 1.84, 2.774, 13.323], ["Rh", 9.458, 9.861, 13.427], ["Rh", 6.325, 1.528, 13.539], ["Rh", 5.878, 8.616, 13.647], ["Rh", 2.738, 0.278, 13.782], ["Rh", 2.293, 7.366, 13.864], ["Rh", 9.91, 14.47, 13.992], ["Rh", 6.774, 6.124, 14.107], ["Rh", 6.323, 13.217, 14.225], ["Rh", 3.19, 4.876, 14.312], ["Rh", 2.746, 11.971, 14.412], ["Rh", 7.666, 3.63, 14.545], ["Rh", 7.217, 10.72, 14.644], ["Rh", 4.082, 2.382, 14.744], ["Rh", 3.639, 9.474, 14.863], ["Rh", 0.501, 1.135, 14.973], ["Rh", 8.117, 8.229, 15.104]], "upper_crystal": {"fills_the_heights_above_A": 15.145, "vectors_A": [[8.0623, 0.0, 0.0], [2.6874, 15.4382, 0.0], [-0.4479, 7.0953, 0.1103]], "atoms_A": [["Rh", 4.981, -0.114, 15.2]]}}, "run_times": ["r²SCAN relaxation of the bulk, in our DFT code (1 atoms): 8 s on 16 vCPUs (AMD EPYC).", "search for the boundary's low forms, on the learned potentials NEP89, PET-MAD-XS and PET-MAD, 3 runs: 2,326 to 2,400 s each on 32 vCPUs (AMD EPYC).", "r²SCAN relaxation of a form of the boundary, in our DFT code, 5 runs (267 to 279 atoms): 392 to 1,414 s each on 32 vCPUs (AMD EPYC, AMD EPYC 9755, Intel Xeon).", "r²SCAN single points of the grains' perfect crystals, in our DFT code, 2 runs (1 atoms): 9 to 51 s each on 16 vCPUs (Intel Xeon 6975P-C).", "r²SCAN single point of the bicrystal, in our DFT code, 2 runs (267 to 269 atoms): 137 to 151 s each on one H100.", "PBEsol relaxation of the bulk, in our DFT code (1 atoms): 6 s on 16 vCPUs (AMD EPYC).", "PBEsol single point of the bicrystal, in our DFT code (269 atoms): 91 s on one H100.", "PBEsol single points of the grains' perfect crystals, in our DFT code (1 atoms): 37 s on 16 vCPUs (AMD EPYC 9755).", "RPBE relaxation of the bulk, in our DFT code (1 atoms): 6 s on 16 vCPUs (AMD EPYC).", "RPBE single point of the bicrystal, in our DFT code (269 atoms): 74 s on one H100.", "RPBE single points of the grains' perfect crystals, in our DFT code (1 atoms): 29 s on 16 vCPUs (AMD EPYC).", "r²SCAN transmission in our DFT code, 2 runs (406 to 407 atoms): 385 to 463 s each on one H100.", "PBEsol transmission in our DFT code (407 atoms): 377 s on one H100.", "LAK transmission in our DFT code (407 atoms): 784 s on one H100."]}